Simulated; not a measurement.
{"reaction": "[Ce(H₂O)₈]³⁺ + C₄H₅NO₄²⁻ ⇌ [Ce(C₄H₅NO₄)(H₂O)₆]⁺ + 2 H₂O", "what": "Binding of C₄H₅NO₄²⁻, to give Ce(III) with 1 × iminodiacetate, at a net charge of +1", "ligand": {"name": "iminodiacetate", "as_a_neutral_molecule": "C₄H₇NO₄", "SMILES_without_its_movable_protons,_and_with_its_donors_numbered": "[NH:1](CC([O-:4])=[O:5])CC([O-:2])=[O:3]"}, "about": "An equilibrium in water at 25 °C and infinite dilution, of the sort that decides what wet etches, cleans and polishes dissolve and keep in solution. A complex here has one central atom, and is given in its lowest form found, with whatever number of bound waters that has. Ions and ligands are crossed to fill series, so many of these species would really precipitate, polymerise or react further, or form too slowly to be seen, and none of that is considered.", "series": ["Binding of C₄H₅NO₄²⁻, to give M(III) with 1 × iminodiacetate, at a net charge of +1", "Binding of L, with a charge of −2, to give Ce(III) with 1 × L, at a net charge of +1", "Binding of C₄H₅NO₄²⁻, to give Ce(III) with n × iminodiacetate, at a net charge of +3 − 2n"], "method": {"solvent": "There are two models of the water, both inside a continuum. The fuller one gives each solute 12 explicit outer waters, beyond any that are bound to its centre. The other has no outer waters. The continuum has no hydrogen bonds, and hydrates small or highly charged ions too weakly, so without outer waters a reaction that neutralises charge is often too favourable by many powers of ten.", "structures": "The learned potential OrbMol-v2, with a cheap continuum and corrections from DFT, searched the number of bound waters, the donors, the protons' places, the shape and the conformation. The lowest forms were then relaxed in B3LYP-D4 by PySCF, in C-PCM water with SMD's radii, with def2-SVP on H to F, def2-TZVP on heavier atoms (less the main groups' f functions), and diffuse functions on N, chalcogens and halogens. They were ranked by their free energy in ωB97M-V, the main method, less 8 kJ/mol for each bound water, which is our estimate of its gain from outer waters. The lowest was given outer waters, as were any close second and any likely form with one or two more bound waters, which may last only among outer ones. The lowest of those was then taken, by that method and the potential's vibrations, or by DFT's own where those were in doubt. It's used in every method. The model with no outer waters uses the form from which that cluster was begun, which needn't be its own lowest. Except under its clusters, a species is described below as it is with no outer waters.", "outer_waters": "The learned potential searched about 250 arrangements of the outer waters on that form, and B3LYP-D4 relaxed the whole of the likeliest cluster in which the solute keeps its protons and ligands. Its vibrations are from one-sided differences of DFT's forces, less the potential's estimate of their anharmonic error. A solute X has the chemical potential of X(H₂O)₁₂, less that of (H₂O)₁₂ at a twelfth of the liquid's concentration. One minimum so stands for the liquid's many arrangements. Bound waters may come off as it relaxes, which leaves more than 12 outer ones, and those further ones are subtracted at water's own chemical potential. The solute's conformation isn't searched again among the waters, so it may keep an inner hydrogen bond that they would really open. A free ligand, or an ion with only water's ligands, usually has the mean of two or three independent searches. Any CCSD(T) value with outer waters is ωB97M-V's, plus what CCSD(T) changes in the reaction without them, in which each proton is for this counted as H₃O⁺ less H₂O. There is none if a species has another form among the waters.", "free_energies": "All methods share the terms for nuclear motion: a rigid rotor with B3LYP-D4's unscaled harmonic vibrations, from differences of its forces, with Grimme's free-rotor entropy for modes under about 100 cm⁻¹. Small imaginary wavenumbers, which waters' nearly free turns often give, count as real. The terms include the spin's multiplicity and the symmetry number, which for a complex and its clusters is that of its donors on the nearest ideal polyhedron, halved if it's chiral and its ligand isn't. A linear complex has the whole molecule's, if that is larger. Other forms, conformers and orbital degeneracy aren't counted. Solutes are at 1 mol/L, and water is the pure liquid.", "stand_ins": "So it searched again, with a closed-shell element standing in for the centre, for the forms and outer waters of [Ce(H₂O)₈]³⁺, and for the forms and outer waters of [Ce(C₄H₅NO₄)(H₂O)₆]⁺. DFT relaxed both results with the real element, and the second was taken if it was clearly lower or a new form.", "energies": "Final energies are single points by PySCF, in the def2-TZVPD basis with density fitting, in SMD's continuum of water at 25 °C, with SMD18's radii for Br and I and at least 2 Å for each metal. Elements past Kr have def2's scalar-relativistic core potentials, and there is no other relativity, no spin–orbit coupling and no counterpoise correction. The second continuum is C-PCM, with 1.2 times the van der Waals radii (1.32 Å for H, and at least 2.4 Å for metals) and no surface tensions. The values in a vacuum are on the same structures. There most ions with two or more negative charges don't bind their last electrons, which only the basis holds in. Ce has def2-TZVP, with no diffuse functions. Open shells are unrestricted. Several fillings of the centre's open shell were tried where its levels lie close. ", "water": "With outer waters, a water molecule's chemical potential is the step from (H₂O)₁₂ to (H₂O)₁₃, by the means of about 16 searches of each. Without them, it's that of one molecule in the continuum, at 55.34 mol/L.", "properties": "Charges, spins and Wiberg's bond orders are of ωB97M-V's orbitals in SMD, in intrinsic atomic orbitals that are built on the free atoms' Hartree–Fock orbitals. The frontier levels are that calculation's too, where the lowest empty one is often a diffuse state, and the dipole is about the centre of mass.", "tests": "Of 464 species that were searched again with twice the starts, 13 came out over 14 kJ/mol lower with outer waters, which is 2.5 powers of ten in a constant, and 13 as much higher. The largest fall was 25 kJ/mol. Of 925 searches of outer waters on ions that had several, 1 ended over 25 kJ/mol above their middle one, or the lower of two. Such a stray is left out, but wouldn't be noticed in a complex with a ligand, which nearly always has only one. In 189 reactions with no outer waters, ωB97M-V/def2-QZVPPD was 2.9 kJ/mol from the main method on average (4.2% of their free energies' mean size). In 189 reactions with no outer waters, ωB97M-V by Psi4 was 0.9 kJ/mol from the main method on average (1.3% of their free energies' mean size).", "runs": "The runs below include those on rival forms, whose warnings needn't apply to the forms that are used."}, "doubts": ["Some of these results are doubtful; see the notes after them."], "results": [{"model": "with 12 outer waters", "equation": "[Ce(H₂O)₈]³⁺ + C₄H₅NO₄²⁻ ⇌ [Ce(C₄H₅NO₄)(H₂O)₆]⁺ + 2 H₂O", "known_error": "Against 553 binding constants that were measured, or follow from measured constants, ωB97M-V's values with 12 outer waters were 2.5 powers of ten off on average (50% of their mean size), with a mean error of +1.8. The other methods' average misses were: PBE0-D3(BJ) 3.3, r²SCAN-D4 2.9, CCSD(T) 2.5 (on 131). Between like-charged cases that differ only in the ion or the ligand, the 2741 changes were off by 67% of their measured mean size, and 92% of the 1754 of a power of ten or more had the right sign. Within one oxidation state, the 2708 changes were off by 67% of their measured mean size, and 92% of the 1736 of a power of ten or more had the right sign. The check of ωB97M-V, whose marks were 2 powers of ten, 50% and 85%, was missed. For the 80 with a ligand that we class, like this one, as binding by three or more donors, the mean error was +6.2, with a standard deviation of 4.0. For the 22 with this case's charges, the mean error was +1.6, with a standard deviation of 1.7. For the 12 with this ion, the mean error was +1.8, with a standard deviation of 2.0. For the 6 with this ligand, the mean error was +4.7, with a standard deviation of 1.7.", "scatter": "Independent searches of one solute's outer waters scatter by about 6 kJ/mol, which here is a standard deviation of about 1.4 in the value.", "log₁₀ K of binding": {"ωB97M-V": 8.9, "PBE0-D3(BJ)": 8.6, "r²SCAN-D4": 9.5}, "agreement": "The 3 methods agree in sign, and span 0.9, or 10% of ωB97M-V's value. They share the structures and the model of the water, whose errors aren't in that spread."}, {"model": "with no outer waters", "equation": "[Ce(H₂O)₈]³⁺ + C₄H₅NO₄²⁻ ⇌ [Ce(C₄H₅NO₄)(H₂O)₆]⁺ + 2 H₂O", "known_error": "Against 553 binding constants that were measured, or follow from measured constants, ωB97M-V's values with no outer waters were 9.3 powers of ten off on average (185% of their mean size), with a mean error of +9.3. The other methods' average misses were: PBE0-D3(BJ) 10.0, r²SCAN-D4 10.1, LC-ωPBE-D3(BJ) 10.4, CCSD(T) 9.1 (on 188). Between like-charged cases that differ only in the ion or the ligand, the 2741 changes were off by 121% of their measured mean size, and 93% of the 1754 of a power of ten or more had the right sign. Within one oxidation state, the 2708 changes were off by 120% of their measured mean size, and 93% of the 1736 of a power of ten or more had the right sign. The check of ωB97M-V, whose marks were 2 powers of ten, 50% and 85%, was missed. For the 80 with a ligand that we class, like this one, as binding by three or more donors, the mean error was +16.8, with a standard deviation of 9.9. For the 22 with this case's charges, the mean error was +14.4, with a standard deviation of 6.3. For the 12 with this ion, the mean error was +8.8, with a standard deviation of 4.4. For the 6 with this ligand, the mean error was +14.2, with a standard deviation of 4.5.", "log₁₀ K of binding": {"ωB97M-V": 17.0, "PBE0-D3(BJ)": 16.8, "r²SCAN-D4": 17.3, "LC-ωPBE-D3(BJ)": 17.3}, "agreement": "The 4 methods agree in sign, and span 0.5, or 3% of ωB97M-V's value. They share the structures and the model of the water, whose errors aren't in that spread.", "in_another_continuum": {"ωB97M-V in C-PCM": 32.0}}], "free_energy's_parts_kJ_per_mol": {"ωB97M-V energy in a vacuum": -2104.4, "ωB97M-V SMD solvation": 2003.2, "B3LYP-D4 nuclear motion, with spin and symmetry": 4.4, "total with no outer waters": -96.8, "ωB97M-V change to the model with outer waters": 46.2, "total with 12 outer waters": -50.6}, "species": [{"species": "[Ce(H₂O)₈]³⁺", "spin": "doublet", "spins_tried": ["doublet"], "ωB97M-V_⟨S²⟩": 0.75, "coordination_number": 8, "shape": "square antiprismatic", "bonds_to_the_centre": [{"donor": "H₂O", "B3LYP-D4_lengths_Å": [2.553, 2.557, 2.558, 2.562, 2.57, 2.571, 2.587, 2.587], "ωB97M-V_bond_orders": [0.32, 0.32, 0.32, 0.32, 0.31, 0.31, 0.3, 0.3]}], "ωB97M-V_charges_e": {"Ce": 1.59, "H₂O, on average": 0.18}, "ωB97M-V_spin_on_the_centre": 1.0, "most_positive_proton": {"on": "O", "ωB97M-V_charge_e": 0.432, "B3LYP-D4_bond_length_Å": 0.971}, "ωB97M-V_levels_eV": {"highest filled": -9.406, "lowest empty": 0.148}, "ωB97M-V_dipole_D": 0.64, "ωB97M-V_SMD_solvation_energy_kJ_per_mol": -1853.2, "B3LYP-D4_zero_point_energy_kJ_per_mol": 493.0, "symmetry_number": 8, "searched": {"relaxations by the learned potential": 528, "constitutions ranked by DFT": 22, "forms that DFT began to relax": 13}, "other_forms": [{"form": "[Ce(H₂O)₉]³⁺", "spin": "doublet", "shape": "tricapped trigonal prismatic", "donors": {"H₂O": 9}, "free_energy_above_it_with_no_outer_waters_kJ_per_mol": {"ωB97M-V": -2.5, "PBE0-D3(BJ)": 3.0, "r²SCAN-D4": -5.6, "LC-ωPBE-D3(BJ)": 4.5}}, {"form": "[Ce(H₂O)₇]³⁺", "spin": "doublet", "shape": "capped octahedral", "donors": {"H₂O": 7}, "free_energy_above_it_with_no_outer_waters_kJ_per_mol": {"ωB97M-V": 10.2, "PBE0-D3(BJ)": 6.1, "r²SCAN-D4": 14.4, "LC-ωPBE-D3(BJ)": 4.2}}], "forms_compared_with_outer_waters": {"about": "Each is from its own search, and as DFT left it. ", "forms": [{"form": "[Ce(H₂O)₈]³⁺", "spin": "doublet", "shape": "square antiprismatic", "donors": {"H₂O": 8}}, {"form": "[Ce(H₂O)₉]³⁺", "spin": "doublet", "shape": "capped square antiprismatic", "donors": {"H₂O": 9}}]}, "its_clusters_with_outer_waters": [{"hydrogen_bonds_given_to_the_outer_waters": 15, "hydrogen_bonds_taken_from_them": 6, "ωB97M-V_charge_on_them_e": 0.63, "B3LYP-D4_bonds_to_the_centre_Å": {"H₂O": [2.527, 2.54, 2.597, 2.598, 2.6, 2.601, 2.615, 2.618]}, "ωB97M-V_chemical_potential_less_that_with_no_outer_waters_kJ_per_mol": -4.1}, {"hydrogen_bonds_given_to_the_outer_waters": 15, "hydrogen_bonds_taken_from_them": 2, "ωB97M-V_charge_on_them_e": 0.85, "B3LYP-D4_bonds_to_the_centre_Å": {"H₂O": [2.527, 2.531, 2.538, 2.554, 2.568, 2.568, 2.625, 2.665]}, "ωB97M-V_chemical_potential_less_that_with_no_outer_waters_kJ_per_mol": -20.2}]}, {"species": "C₄H₅NO₄²⁻", "spin": "singlet", "most_positive_proton": {"on": "N", "ωB97M-V_charge_e": 0.285, "B3LYP-D4_bond_length_Å": 1.02}, "ωB97M-V_most_negative_donor's_charge_e": -0.79, "ωB97M-V_levels_eV": {"highest filled": -8.408, "lowest empty": 1.135}, "ωB97M-V_dipole_D": 6.01, "ωB97M-V_SMD_solvation_energy_kJ_per_mol": -835.2, "B3LYP-D4_zero_point_energy_kJ_per_mol": 255.0, "symmetry_number": 1, "searched": {"relaxations by the learned potential": 220, "constitutions ranked by DFT": 1, "forms that DFT began to relax": 4}, "its_clusters_with_outer_waters": [{"hydrogen_bonds_given_to_the_outer_waters": 0, "hydrogen_bonds_taken_from_them": 10, "ωB97M-V_charge_on_them_e": -0.75, "ωB97M-V_chemical_potential_less_that_with_no_outer_waters_kJ_per_mol": -25.4}, {"hydrogen_bonds_given_to_the_outer_waters": 0, "hydrogen_bonds_taken_from_them": 9, "ωB97M-V_charge_on_them_e": -0.73, "ωB97M-V_chemical_potential_less_that_with_no_outer_waters_kJ_per_mol": -24.5}, {"hydrogen_bonds_given_to_the_outer_waters": 0, "hydrogen_bonds_taken_from_them": 10, "ωB97M-V_charge_on_them_e": -0.74, "ωB97M-V_chemical_potential_less_that_with_no_outer_waters_kJ_per_mol": -27.9}]}, {"species": "[Ce(C₄H₅NO₄)(H₂O)₆]⁺", "spin": "doublet", "spins_tried": ["doublet"], "ωB97M-V_⟨S²⟩": 0.75, "coordination_number": 9, "shape": "tricapped trigonal prismatic", "bonds_to_the_centre": [{"donor": "carboxyl O of C₄H₅NO₄", "B3LYP-D4_lengths_Å": [2.435, 2.437], "ωB97M-V_bond_orders": [0.44, 0.44]}, {"donor": "amine N of C₄H₅NO₄", "B3LYP-D4_lengths_Å": [2.711], "ωB97M-V_bond_orders": [0.29]}, {"donor": "H₂O", "B3LYP-D4_lengths_Å": [2.619, 2.624, 2.626, 2.651, 2.656, 2.657], "ωB97M-V_bond_orders": [0.27, 0.28, 0.27, 0.26, 0.26, 0.26]}], "ωB97M-V_charges_e": {"Ce": 1.38, "C₄H₅NO₄": -1.28, "H₂O, on average": 0.15}, "ωB97M-V_spin_on_the_centre": 1.01, "most_positive_proton": {"on": "O", "ωB97M-V_charge_e": 0.425, "B3LYP-D4_bond_length_Å": 0.97}, "ωB97M-V_levels_eV": {"highest filled": -8.633, "lowest empty": 0.313}, "ωB97M-V_dipole_D": 33.52, "ωB97M-V_SMD_solvation_energy_kJ_per_mol": -623.6, "B3LYP-D4_zero_point_energy_kJ_per_mol": 632.9, "symmetry_number": 1, "searched": {"relaxations by the learned potential": 1128, "constitutions ranked by DFT": 105, "forms that DFT began to relax": 30}, "other_forms": [{"form": "[Ce(C₄H₅NO₄)(H₂O)₅]⁺", "spin": "doublet", "shape": "dodecahedral", "donors": {"amine N of C₄H₅NO₄": 1, "carboxyl O of C₄H₅NO₄": 2, "H₂O": 5}, "free_energy_above_it_with_no_outer_waters_kJ_per_mol": {"ωB97M-V": 1.6, "PBE0-D3(BJ)": -5.4, "r²SCAN-D4": 2.1, "LC-ωPBE-D3(BJ)": -5.9}}, {"form": "[Ce(C₄H₅NO₄)(H₂O)₅]⁺", "spin": "doublet", "shape": "dodecahedral", "donors": {"amine N of C₄H₅NO₄": 1, "carboxyl O of C₄H₅NO₄": 2, "H₂O": 5}, "free_energy_above_it_with_no_outer_waters_kJ_per_mol": {"ωB97M-V": 1.7, "PBE0-D3(BJ)": -4.7, "r²SCAN-D4": 4.1, "LC-ωPBE-D3(BJ)": -5.4}}, {"form": "[Ce(C₄H₆NO₄)(OH)(H₂O)₅]⁺", "spin": "doublet", "shape": "square antiprismatic", "donors": {"carboxyl O of C₄H₆NO₄": 2, "H₂O": 5, "OH": 1}, "the_ligands'_movable_protons_are_on": {"amine N": 1}, "free_energy_above_it_with_no_outer_waters_kJ_per_mol": {"ωB97M-V": 31.1, "PBE0-D3(BJ)": 27.9, "r²SCAN-D4": 20.1, "LC-ωPBE-D3(BJ)": 32.5}}, {"form": "[Ce(C₄H₆NO₄)(OH)(H₂O)₅]⁺", "spin": "doublet", "shape": "capped octahedral", "donors": {"carboxyl O of C₄H₆NO₄": 1, "H₂O": 5, "OH": 1}, "the_ligands'_movable_protons_are_on": {"amine N": 1}, "free_energy_above_it_with_no_outer_waters_kJ_per_mol": {"ωB97M-V": 41.4, "PBE0-D3(BJ)": 27.7, "r²SCAN-D4": 27.8, "LC-ωPBE-D3(BJ)": 37.8}}], "B3LYP-D4_harmonic_wavenumbers_cm⁻¹": "120i 31i 28 39 45 48 56 61 67 71 84 89 94 99 102 107 112 117 125 129 133 162 169 175 184 189 198 219 223 223 239 262 264 270 281 293 298 316 359 370 377 379 383 385 415 472 493 550 574 591 706 723 858 925 948 971 980 1074 1151 1247 1304 1315 1361 1387 1408 1414 1446 1476 1560 1563 1565 1566 1570 1579 1600 1609 3044 3046 3104 3104 3545 3756 3757 3759 3760 3762 3764 3837 3837 3839 3840 3841 3846", "B3LYP-D4_atoms_Å": "Ce 0.000 0.000 0.000; N 1.487 1.725 -1.471; C 0.688 2.268 -2.576; C -0.416 1.329 -3.068; O -0.845 0.459 -2.237; O -0.872 1.493 -4.216; C 2.738 1.075 -1.880; C 2.629 -0.443 -2.052; O 1.714 -1.037 -1.388; O 3.463 -1.022 -2.776; H 1.713 2.487 -0.833; H 0.168 3.173 -2.221; H 1.316 2.569 -3.430; H 3.148 1.515 -2.803; H 3.487 1.227 -1.087; O -0.963 -0.216 2.467; O -0.951 -2.353 -0.667; O 1.316 -1.794 1.451; O -0.786 2.435 0.555; O -2.649 0.072 0.042; O 1.878 1.115 1.458; H -0.297 -0.179 3.171; H -1.606 0.474 2.693; H -0.297 -3.068 -0.618; H -1.697 -2.656 -0.124; H 0.751 -2.457 1.877; H 1.896 -2.299 0.860; H -1.752 2.473 0.642; H -0.442 2.802 1.384; H -3.092 -0.569 0.620; H -3.016 -0.085 -0.842; H 2.026 0.681 2.312; H 1.810 2.062 1.657", "its_clusters_with_outer_waters": [{"hydrogen_bonds_given_to_the_outer_waters": 12, "hydrogen_bonds_taken_from_them": 9, "ωB97M-V_charge_on_them_e": 0.12, "B3LYP-D4_bonds_to_the_centre_Å": {"carboxyl O of C₄H₅NO₄": [2.486, 2.507], "amine N of C₄H₅NO₄": [2.798], "H₂O": [2.57, 2.576, 2.621, 2.67, 2.675, 2.738]}, "ωB97M-V_chemical_potential_less_that_with_no_outer_waters_kJ_per_mol": -9.9}], "the_first_cluster's_B3LYP-D4_atoms_Å": "Ce 0.000 0.000 0.000; N 1.125 1.857 -1.764; C 0.364 1.952 -3.015; C -0.518 0.741 -3.294; O -1.013 0.158 -2.265; O -0.776 0.425 -4.471; C 2.544 1.547 -1.942; C 2.866 0.059 -1.878; O 1.997 -0.707 -1.341; O 3.976 -0.321 -2.310; H 1.055 2.745 -1.272; H -0.335 2.801 -2.946; H 1.017 2.137 -3.882; H 2.950 1.958 -2.882; H 3.113 2.007 -1.120; O -0.881 0.215 2.511; O -0.422 -2.431 -0.722; O 1.325 -1.621 1.664; O -1.160 2.336 0.251; O -2.638 -0.704 0.193; O 1.802 1.413 1.179; H -0.139 0.345 3.137; H -1.530 0.938 2.665; H 0.044 -3.284 -0.583; H -1.134 -2.570 -1.380; H 0.774 -2.383 1.966; H 2.075 -2.043 1.189; H -1.808 2.437 -0.491; H -1.714 2.376 1.066; H -2.608 -1.349 0.947; H -2.883 -1.227 -0.592; H 1.864 1.178 2.129; H 1.615 2.380 1.137; O 1.645 0.182 3.650; H 1.709 -0.631 3.093; H 2.172 0.026 4.447; O -2.286 -2.153 2.460; H -1.611 -2.857 2.353; H -1.756 -1.352 2.676; O 5.480 -2.363 -1.276; H 4.944 -1.655 -1.717; H 5.736 -2.968 -1.989; O -2.571 -1.998 -2.419; H -2.677 -2.221 -3.366; H -2.033 -1.163 -2.463; O -0.121 -3.908 2.271; H 0.249 -4.373 1.484; H 0.153 -4.425 3.043; O -4.499 1.215 0.578; H -5.400 0.873 0.675; H -3.911 0.423 0.463; O 1.032 -4.680 -0.079; H 1.119 -5.478 -0.621; H 1.887 -4.181 -0.151; O 0.960 3.990 0.720; H 0.082 3.570 0.558; H 0.820 4.624 1.439; O 3.012 -2.888 -0.131; H 3.962 -2.902 -0.384; H 2.638 -2.160 -0.694; O -3.107 2.194 -1.684; H -2.681 1.366 -1.971; H -3.770 1.911 -1.019; O -2.321 -1.747 -5.223; H -1.718 -2.353 -5.678; H -1.756 -0.983 -4.948; O -2.792 2.181 2.457; H -3.055 2.940 2.998; H -3.582 1.914 1.924"}], "notes_on_the_results": {"doubts": ["C₄H₅NO₄²⁻: In a cluster with outer waters: It has an imaginary wavenumber of 103i cm⁻¹, which was counted as real, so it may not be a minimum.", "[Ce(C₄H₅NO₄)(H₂O)₆]⁺: It has an imaginary wavenumber of 120i cm⁻¹, which was counted as real, so it may not be a minimum."]}, "run_times": ["a search by a learned potential (OrbMol-v2, with a cheap continuum), with single points by B3LYP-D4 in C-PCM water in PySCF, 2 runs (3 to 31 atoms): 18 to 640 s each on 8 vCPUs (AMD EPYC).", "relaxation of the likeliest forms by B3LYP-D4 in C-PCM water, in PySCF, 7 runs (28 to 36 atoms): 551 to 3,249 s each on 16 vCPUs (AMD EPYC, Intel Xeon).", "a search by a learned potential (OrbMol-v2, with a cheap continuum), with single points and forces by B3LYP-D4 in C-PCM water in PySCF (31 atoms): 680 s on 8 vCPUs (AMD EPYC).", "a search by a learned potential (OrbMol-v2, with a cheap continuum and a closed-shell stand-in for the centre), with single points by B3LYP-D4 in C-PCM water in PySCF (28 atoms): 506 s on 8 vCPUs (AMD EPYC).", "a search by a learned potential (OrbMol-v2, with a cheap continuum and a closed-shell stand-in for the centre), with single points and forces by B3LYP-D4 in C-PCM water in PySCF (28 atoms): 740 s on 8 vCPUs (AMD EPYC).", "relaxation of the likeliest forms by B3LYP-D4 in C-PCM water, in PySCF, 2 runs (14 to 19 atoms): 121 to 372 s each on 8 vCPUs (AMD EPYC).", "relaxation of the likeliest forms by B3LYP-D4 in C-PCM water, in PySCF (3 atoms): 17 s on 4 vCPUs (AMD EPYC).", "vibrations by B3LYP-D4 in C-PCM water, in PySCF, 2 runs (3 to 14 atoms): 5 to 502 s each on 4 vCPUs (AMD EPYC, Intel Xeon).", "def2-TZVPD single points in PySCF, in four functionals in SMD water, and in ωB97M-V also in C-PCM and a vacuum, 7 runs (3 to 25 atoms): 11 to 1,155 s each on 4 vCPUs (AMD EPYC, Intel Xeon).", "def2-TZVPD single points in PySCF, in four functionals in SMD water, and in ωB97M-V also in C-PCM and a vacuum, 12 runs (27 to 33 atoms): 748 to 3,405 s each on 8 vCPUs (AMD EPYC, Intel Xeon).", "vibrations by B3LYP-D4 in C-PCM water, in PySCF, 12 runs (28 to 33 atoms): 1,016 to 2,751 s each on 32 vCPUs (AMD EPYC, Intel Xeon).", "vibrations by B3LYP-D4 in C-PCM water, in PySCF, 2 runs (22 to 25 atoms): 736 to 1,107 s each on 16 vCPUs (AMD EPYC).", "a search of outer waters by a learned potential (OrbMol-v2, with a cheap continuum), 8 runs (50 to 69 atoms): 646 to 2,350 s each on 32 vCPUs (AMD EPYC, Intel Xeon).", "relaxation with outer waters by B3LYP-D4 in C-PCM water, in PySCF, 10 runs (61 to 69 atoms): 1,302 to 6,859 s each on 32 vCPUs (AMD EPYC, Intel Xeon).", "a search of outer waters by a learned potential (OrbMol-v2, with a cheap continuum), with a closed-shell stand-in for the centre, 5 runs (61 to 69 atoms): 1,518 to 2,475 s each on 32 vCPUs (AMD EPYC, Intel Xeon).", "def2-TZVPD single points in PySCF, in three functionals in SMD water, 4 runs (61 to 64 atoms): 1,321 to 1,954 s each on 32 vCPUs (AMD EPYC, Intel Xeon).", "vibrations with outer waters by B3LYP-D4 in C-PCM water, in PySCF, 25 runs (50 to 69 atoms): 1,237 to 6,395 s each on 32 vCPUs (AMD EPYC, Intel Xeon).", "a search by a learned potential (OrbMol-v2, with a cheap continuum), with single points by B3LYP-D4 in C-PCM water in PySCF, 3 runs (14 to 39 atoms): 112 to 1,841 s each on 16 vCPUs (AMD EPYC, Intel Xeon).", "relaxation with outer waters by B3LYP-D4 in C-PCM water, in PySCF, 3 runs (50 atoms): 590 to 777 s each on 16 vCPUs (AMD EPYC, Intel Xeon).", "def2-TZVPD single points in PySCF, in three functionals in SMD water, 3 runs (50 atoms): 901 to 1,099 s each on 16 vCPUs (AMD EPYC).", "a search by a learned potential (OrbMol-v2, with a cheap continuum), with single points and forces by B3LYP-D4 in C-PCM water in PySCF (39 atoms): 4,130 s on 16 vCPUs (AMD EPYC).", "relaxation of the likeliest forms by B3LYP-D4 in C-PCM water, in PySCF, 2 runs (39 atoms): 4,817 to 6,119 s each on 32 vCPUs (Intel Xeon).", "a search by a learned potential (OrbMol-v2, with a cheap continuum and a closed-shell stand-in for the centre), with single points by B3LYP-D4 in C-PCM water in PySCF (39 atoms): 3,732 s on 16 vCPUs (AMD EPYC).", "a search by a learned potential (OrbMol-v2, with a cheap continuum and a closed-shell stand-in for the centre), with single points and forces by B3LYP-D4 in C-PCM water in PySCF (39 atoms): 4,887 s on 16 vCPUs (AMD EPYC).", "def2-TZVPD single points in PySCF, in four functionals in SMD water, and in ωB97M-V also in C-PCM and a vacuum, 3 runs (36 to 39 atoms): 1,378 to 1,985 s each on 16 vCPUs (AMD EPYC).", "def2-TZVPD single points in PySCF, in three functionals in SMD water (69 atoms): 1,739 s on 60 vCPUs (Intel Xeon)."]}